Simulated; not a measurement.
{"step": "C2H5* → CH3* + CH2*", "face": "tetragonal MoSi₂(110)", "about": "Part of a network of reactions for the thermal atomic layer deposition of MoSi2 on itself. The slab was cut from the crystal at rev-vdW-DF2's lattice (a = 3.215, c = 7.867 Å), and is 6.8 Å thick, with its lowest 50% of atoms held and Mo and Si outermost. In rev-vdW-DF2 its surface energy is 8% above that of the lowest face that was tried, (112), at chemical potentials midway between those of the film's equilibria with its two neighbouring solids. In rev-vdW-DF2's tests of this slab with Cl, CO and an adatom, a finer k-mesh than the energies' moved an energy of adsorption by up to 0.005 eV (0.2%), a wider cell (where the site was the same) by 0.007 eV (0.3%), and more held layers by 0.04 eV (2.1%), where the percentages are of those energies' mean size. The film is taken to be this form of the crystal, though it may grow in another, or be amorphous.", "method": "Plane-wave PAW DFT in our DFT code. rev-vdW-DF2 made the structures and vibrations, from starts that learned potentials proposed, and r²SCAN+rVV10, optB88-vdW and RPBE are single points on those structures. optB88-vdW is close kin to rev-vdW-DF2, so their agreement shows little, and RPBE has no dispersion, so it binds large fragments too weakly. A star marks what is adsorbed. Each fragment is alone in its cell on a clean face, where a film that grows is crowded and rough. Energies are electronic, with no zero-point energy unless they say so. The slab is Mo28Si56, with its lowest 42 atoms held, in a cell of 1.25 nm² by 25 Å, with a dipole correction. Its k-mesh is 2×2 shifted for structures and 3×3 for energies, which are extrapolated from a Gaussian smearing of 0.2 eV. Each energy had a search for lower electronic states. rev-vdW-DF2's also tested for a magnet, and the other methods have spin only where it found one. Wavenumbers are with the slab held still, so by the reduced mass the stretch of a bond to one of its atoms is too low, by up to about half where that atom is much the lighter. Reactants and products are each at their lowest found, and apart, from runs that aren't among those timed here. Atoms count as bonded within 1.22 times the sum of their covalent radii plus 0.1 Å, and hollows of different stacking aren't told apart.", "search": "The learned potential PET-MAD began 18 scans and 40 guesses with the bonds half made, and refined the lowest, which it also tried at 24 other places. Another learned potential climbed from 32 copies of the lowest tops. DFT tried 2 of the lowest paths, and a lower one may exist. Moves between sites and conformers are taken to be faster than the step. One calculator jumped between all these structures, which is the likely cause of any warning on its trajectory's energy.", "known_errors": ["Against 15 barriers of small molecules on Ru, Rh, Ir and NiAl, derived from measurements (three are those of functionals that match molecular beams, one of them RPBE), the mean absolute error was 0.41 eV (46% of the mean size) in rev-vdW-DF2, 0.50 (55%) in r²SCAN+rVV10, 0.35 (39%) in optB88-vdW and 0.16 (18%) in RPBE. On average rev-vdW-DF2 put the 7 from the gas 0.56 eV (77%) too low, the 5 splittings on the surface 0.29 eV (31%) too low and the 3 recombinations 0.28 eV (22%) too high. In rev-vdW-DF2, 29 differences between them of over 0.2 eV (0.87 on average) were 58% off, and 86% had the right sign. So rev-vdW-DF2 missed our pass mark (0.2 eV and 25%, with differences under 50% off and 85% right in sign). RPBE met it. Trends between faces are barely tested. No measured case had a halogen, a precursor or a large ligand, or was on Mo or a silicide.", "A random 162 steps were searched again on PET-MAD alone, about three times as hard and from another seed. In rev-vdW-DF2 its top was over 0.1 eV lower (about 14% of a typical barrier) in 24, and that much higher in 11. Only 10 of the lower ones were converged saddles that lead to the products, and those were at most 0.5 eV lower.", "As a test of the program alone, VASP made r²SCAN+rVV10 single points on the same structures for 1099 steps of smaller fragments without spin. Its barriers differed from our DFT code's by a mean 0.004 eV (0.6% of their mean size), and by at most 0.03."], "outcome": "The top is a saddle that was converged on DFT's forces, with a negative curvature along its mode. DFT relaxations from its two sides gave the structures before and after it. Those could stop at 0.05 eV/Å, so either may be a shelf and no true minimum.", "top_above_the_reactants_eV": {"rev-vdW-DF2": 1.43, "r²SCAN+rVV10": 1.55, "optB88-vdW": 1.5, "RPBE": 1.58, "range": "0.15 eV, 10% of their mean size (0.12 eV without RPBE)"}, "reaction_energy_eV": {"rev-vdW-DF2": -0.04, "r²SCAN+rVV10": -0.13, "optB88-vdW": 0.08, "RPBE": 0.2, "range": "0.33 eV, 293% of their mean size (0.21 eV without RPBE)", "signs": "differ"}, "rates": {"about": "By transition-state theory, at kT/h over the highest in free energy of the top and the two sides, with no tunnelling, diffusion or count of equivalent paths. Where two fragments meet, a constant is per site, and is to be multiplied by both coverages. The adsorbate's atoms vibrate harmonically on a rigid slab, with imaginary modes and those under 50 cm⁻¹ raised to that, which understates the entropy of what is loosely bound.", "°C": [200, 300, 400], "forward": {"rev-vdW-DF2_zero_point_change_to_the_top_eV": -0.08, "rev-vdW-DF2_prefactor_over_the_top_at_300_°C_per_s": "5.5e+12", "log10_rate_constant_per_s": {"rev-vdW-DF2": [-1.6, 1.0, 2.8], "r²SCAN+rVV10": [-2.9, -0.1, 1.8], "optB88-vdW": [-2.5, 0.3, 2.2], "RPBE": [-3.3, -0.4, 1.6], "range": [1.7, 1.4, 1.2], "range_without_RPBE": [1.3, 1.1, 1.0]}}, "backward": {"rev-vdW-DF2_zero_point_change_to_the_top_eV": 0.06, "rev-vdW-DF2_prefactor_over_the_top_at_300_°C_per_s": "2.1e+13", "log10_rate_constant_per_s": {"rev-vdW-DF2": [-3.0, -0.1, 2.0], "r²SCAN+rVV10": [-5.3, -2.0, 0.3], "optB88-vdW": [-2.5, 0.3, 2.3], "RPBE": [-2.1, 0.6, 2.5], "range": [3.2, 2.6, 2.2], "range_without_RPBE": [2.8, 2.3, 2.0]}}}, "in_rev-vdW-DF2": {"apart": {"C2H5*": "C to 1 Si", "CH2*": "C to 1 Mo and 2 Si; H to 1 Mo", "CH3*": "C to 1 Mo and 1 Si; H to 1 Mo"}, "along_the_path": {"before": {"eV_against_the_top_on_the_structures_mesh": -1.15, "parting_C1–C4_Å": 1.49, "bonded": "C to 1 Mo (×2); H to 1 Mo"}, "top": {"eV_against_the_top_on_the_structures_mesh": 0.0, "parting_C1–C4_Å": 2.06, "bonded": "C to 1 Mo and 1 Si; C to 1 Mo"}, "after": {"eV_against_the_top_on_the_structures_mesh": -0.84, "parting_C1–C4_Å": 2.78, "bonded": "C to 1 Mo and 1 Si; C to 1 Mo"}}, "at_the_top": {"bonds_to_the_slab_Å": {"C1–Si(s)": [1.93], "C1–Mo(s)": [2.38], "C4–Mo(s)": [2.44]}, "own_bonds_Å": {"C1–H2": 1.1, "C1–H3": 1.1, "C4–H5": 1.1, "C4–H6": 1.09, "C4–H7": 1.09}, "bader_charge_e": -0.86, "bader_charges_e": {"C1": -0.77, "H2": 0.03, "H3": 0.02, "C4": -0.2, "H5": 0.02, "H6": 0.02, "H7": 0.03}, "work_function_eV": {"clean": 4.45, "with_it": 4.26}, "d_band_centre_of_the_bonded_atoms_when_clean_eV": -0.11, "largest_move_of_a_slab_atom_Å": 0.2, "wavenumbers_cm-1": "630i 124 189 221 239 292 436 649 698 790 954 1028 1145 1327 1369 1405 2911 2933 3017 3025 3084", "structure_Å": "C1 0.00 0.00 1.76; H2 0.47 -0.75 2.41; H3 -0.84 0.50 2.27; C4 1.46 1.28 2.45; H5 1.90 2.26 2.20; H6 2.25 0.57 2.74; H7 0.77 1.45 3.28; Si(s) -0.69 -0.84 0.16; Mo(s) 1.07 1.26 0.05"}}, "run_times": ["a search for a fragment's poses with the learned potential PET-MAD (91 atoms): 164 s on 16 vCPUs (AMD EPYC).", "a search for a step's saddles with the learned potential PET-MAD (91 atoms): 1,293 s on 16 vCPUs (AMD EPYC).", "rev-vdW-DF2 search for a saddle and its ends in our DFT code, with the learned potential PET-MAD choosing the steps, 2 runs (91 atoms): 553 to 625 s each on 16 vCPUs (AMD EPYC, Intel Xeon).", "rev-vdW-DF2 relaxation of a slab in our DFT code (84 atoms): 23 s on 16 vCPUs (AMD EPYC).", "rev-vdW-DF2 single point on a slab in our DFT code, with a search for lower electronic states, 3 runs (84 to 91 atoms): 23 to 313 s each on 16 vCPUs (AMD EPYC).", "r²SCAN+rVV10 single point on a slab in our DFT code, with a search for lower electronic states, 2 runs (84 to 91 atoms): 89 to 218 s each on 16 vCPUs (AMD EPYC, Intel Xeon).", "optB88-vdW single point on a slab in our DFT code, with a search for lower electronic states, 2 runs (84 to 91 atoms): 34 to 162 s each on 16 vCPUs (AMD EPYC, Intel Xeon).", "RPBE single point on a slab in our DFT code, with a search for lower electronic states, 2 runs (84 to 91 atoms): 37 to 63 s each on 16 vCPUs (AMD EPYC, Intel Xeon).", "searches for saddles and their ends with a learned potential, and not DFT (91 atoms): 19 s on one shared H100.", "rev-vdW-DF2 force constants of an adsorbate by finite differences in our DFT code, 2 runs (91 atoms): 386 to 791 s each on 16 vCPUs (AMD EPYC, Intel Xeon)."]}